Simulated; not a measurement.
{"formula": "B13N2", "space_group": "C2/m", "property": "phonon spectrum", "method": {"name": "harmonic phonons by finite displacements in r²SCAN", "program": "The DFT code for the forces and phonopy 4.13 for the interpolation, with our own scripts for the force constants and sums", "known_error": "In our tests on crystals that r²SCAN makes magnetic metals, the highest optical frequency at Γ, without any longitudinal shift, was typically 4% from the measured one and at worst 19% (12 crystals), but it gave a stable ferromagnet (hcp Co) a large imaginary mode in two programs."}, "notes": ["The force constants are from frozen waves at 9 distinct wavevectors, on a superlattice that is at least 10 Å across.", "The k-mesh stands for a supercell 38 Å across, and not the 48 or more that we aim at in a metal, to keep within our limits on one calculation's memory and time.", "The electrons are smeared by 0.15 eV, which weakens any anomaly that comes from the Fermi surface.", "The sums over the modes are given whether or not the crystal survives to each temperature, and leave out anharmonicity, thermal expansion, the electrons' part and the spins' part.", "The k-points can move a metal's low modes far: in our tests a denser mesh raised one by half in one metal, and made a large imaginary one real in another.", "The spectrum is that of this magnetic state, and weak moments that the real metal lacks could hide an instability.", "An instability that the Fermi surface causes between the calculated wavevectors could be missed, as could a weak one to a uniform strain.", "The Debye temperature is that of a Debye spectrum with the same mean frequency, and can lie far from the usual one, which rests on the sound waves.", "The dispersion's lines are in the reciprocal axes of the conventional cell, and run from Γ up to the wave that doubles the primitive cell. A point with * is interpolated, which is least sure for the lowest branches, and can make a real mode imaginary.", "Wavevectors q are in the reciprocal axes of the conventional cell.", "The remaining notes are on the crystal's structure and ground state.", "r²SCAN can give a metal moments that are too large, or that the real one lacks, and can choose the wrong order."], "caution": "The crystal's structure or ground state is in some doubt; see the notes after the results.", "values": {"has_imaginary_modes": false, "highest_frequency_cm-1": 1302, "optical_frequencies_at_gamma_cm-1": [215, 245, 264, 275, 286, 369, 394, 405, 423, 471, 478, 481, 483, 484, 512, 515, 539, 540, 558, 560, 564, 565, 570, 573, 576, 582, 592, 603, 615, 638, 660, 666, 679, 680, 692, 698, 703, 714, 725, 725, 735, 744, 747, 759, 765, 771, 778, 782, 789, 798, 804, 811, 811, 820, 822, 826, 828, 835, 847, 864, 867, 867, 893, 893, 893, 904, 905, 951, 989, 994, 1002, 1022, 1024, 1035, 1046, 1051, 1054, 1054, 1059, 1072, 1084, 1086, 1110, 1115, 1116, 1290, 1295], "frequencies_at_zone_boundary_cm-1": {"q = (1, 0, 1/2)": [104, 187, 270, 272, 284, 284, 311, 335, 365, 368, 369, 371, 391, 395, 407, 426, 471, 486, 500, 508, 546, 562, 570, 578, 582, 591, 604, 605, 619, 632, 632, 646, 656, 657, 661, 670, 680, 680, 687, 697, 698, 710, 719, 719, 722, 731, 740, 746, 762, 764, 778, 779, 789, 792, 795, 800, 822, 832, 835, 841, 847, 856, 862, 862, 865, 877, 880, 886, 899, 899, 976, 997, 1005, 1015, 1025, 1030, 1033, 1035, 1050, 1054, 1061, 1074, 1076, 1088, 1095, 1108, 1118, 1123, 1295, 1300], "q = (1, 0, 0)": [105, 177, 255, 257, 263, 305, 310, 349, 351, 353, 376, 376, 393, 401, 407, 446, 478, 512, 523, 529, 545, 549, 560, 580, 587, 594, 596, 601, 603, 613, 631, 632, 638, 661, 664, 667, 672, 676, 687, 691, 693, 696, 715, 721, 724, 729, 737, 767, 775, 779, 784, 786, 793, 799, 805, 812, 817, 820, 832, 833, 841, 851, 853, 860, 864, 879, 887, 888, 898, 900, 978, 1000, 1004, 1007, 1020, 1031, 1044, 1047, 1047, 1047, 1064, 1076, 1077, 1084, 1094, 1108, 1108, 1130, 1292, 1302], "q = (0, 0, 1/2)": [141, 152, 155, 158, 234, 249, 263, 265, 329, 393, 402, 444, 449, 454, 486, 493, 494, 497, 503, 530, 531, 547, 552, 554, 564, 576, 586, 597, 606, 613, 618, 634, 634, 637, 650, 674, 682, 693, 697, 705, 725, 725, 729, 743, 746, 752, 762, 770, 774, 776, 782, 785, 792, 795, 799, 812, 814, 816, 823, 829, 843, 850, 864, 867, 873, 882, 884, 898, 901, 906, 956, 977, 998, 1004, 1015, 1031, 1033, 1040, 1053, 1057, 1059, 1059, 1082, 1086, 1088, 1104, 1115, 1116, 1290, 1296], "q = (1/2, 1/2, 0)": [180, 234, 263, 281, 288, 309, 318, 346, 361, 362, 387, 396, 437, 438, 458, 462, 484, 488, 522, 523, 534, 553, 572, 580, 587, 600, 602, 604, 611, 621, 626, 629, 630, 643, 647, 652, 663, 667, 674, 689, 694, 697, 710, 717, 735, 747, 760, 761, 767, 775, 777, 783, 786, 794, 795, 804, 817, 819, 821, 822, 833, 835, 845, 866, 873, 893, 896, 905, 905, 920, 980, 985, 994, 1008, 1018, 1024, 1044, 1049, 1061, 1062, 1064, 1067, 1077, 1083, 1097, 1100, 1115, 1116, 1291, 1294], "q = (1/2, 1/2, 1/2)": [194, 220, 253, 259, 266, 311, 331, 333, 364, 383, 392, 394, 412, 432, 458, 485, 520, 523, 533, 541, 549, 550, 559, 563, 569, 576, 581, 592, 595, 610, 615, 630, 636, 648, 654, 659, 669, 679, 680, 686, 689, 699, 719, 731, 738, 738, 744, 757, 763, 771, 781, 781, 787, 789, 789, 798, 822, 825, 826, 830, 836, 838, 853, 855, 875, 893, 896, 904, 910, 916, 974, 982, 994, 1010, 1021, 1029, 1046, 1049, 1052, 1061, 1067, 1068, 1080, 1084, 1089, 1104, 1111, 1120, 1291, 1294]}, "dispersion_cm-1": {"(ζ, 0, 0)": {"ζ = 0": [0, 0, 0, 215, 245, 264, 275, 286, 369, 394, 405, 423, 471, 478, 481, 483, 484, 512, 515, 539, 540, 558, 559, 564, 565, 570, 573, 576, 582, 592, 603, 615, 638, 660, 666, 679, 680, 692, 698, 703, 714, 725, 725, 735, 744, 747, 759, 765, 771, 778, 783, 789, 798, 804, 811, 811, 820, 822, 826, 828, 835, 847, 864, 867, 867, 893, 893, 893, 904, 905, 951, 989, 994, 1002, 1022, 1024, 1035, 1046, 1051, 1054, 1055, 1059, 1072, 1084, 1086, 1110, 1115, 1116, 1290, 1295], "ζ = 1/2*": [153, 167, 184, 246, 246, 270, 310, 331, 354, 379, 400, 406, 425, 434, 439, 441, 458, 462, 515, 530, 546, 557, 563, 590, 592, 596, 600, 605, 606, 623, 633, 634, 640, 642, 653, 661, 673, 683, 692, 693, 697, 703, 710, 718, 744, 755, 764, 770, 778, 781, 789, 790, 791, 804, 805, 811, 818, 821, 829, 835, 838, 841, 855, 856, 864, 877, 882, 892, 901, 918, 967, 987, 1001, 1007, 1024, 1032, 1039, 1043, 1047, 1050, 1051, 1068, 1069, 1090, 1094, 1108, 1113, 1121, 1292, 1300], "ζ = 1": [105, 177, 255, 257, 263, 305, 310, 349, 351, 353, 376, 376, 393, 401, 407, 446, 478, 512, 523, 529, 545, 549, 560, 580, 587, 594, 596, 601, 603, 613, 631, 632, 638, 661, 664, 667, 672, 676, 687, 691, 693, 696, 715, 721, 724, 729, 737, 767, 775, 779, 784, 786, 793, 799, 805, 812, 817, 820, 832, 833, 841, 851, 853, 860, 864, 879, 887, 888, 898, 900, 978, 1000, 1004, 1007, 1020, 1031, 1044, 1047, 1047, 1047, 1064, 1076, 1077, 1084, 1094, 1108, 1108, 1130, 1292, 1302]}, "(0, ζ, 0)": {"ζ = 0": [0, 0, 0, 215, 245, 264, 275, 286, 369, 394, 405, 423, 471, 478, 481, 483, 484, 512, 515, 539, 540, 558, 559, 564, 565, 570, 573, 576, 582, 592, 603, 615, 638, 660, 666, 679, 680, 692, 698, 703, 714, 725, 725, 735, 744, 747, 759, 765, 771, 778, 783, 789, 798, 804, 811, 811, 820, 822, 826, 828, 835, 847, 864, 867, 867, 893, 893, 893, 904, 905, 951, 989, 994, 1002, 1022, 1024, 1035, 1046, 1051, 1054, 1055, 1059, 1072, 1084, 1086, 1110, 1115, 1116, 1290, 1295], "ζ = 1/2*": [217, 218, 240, 270, 282, 292, 334, 352, 363, 368, 403, 418, 421, 441, 441, 451, 460, 517, 532, 533, 535, 562, 568, 572, 580, 589, 597, 616, 618, 625, 629, 641, 648, 649, 650, 655, 663, 675, 676, 680, 690, 696, 698, 699, 716, 736, 739, 765, 769, 776, 778, 781, 787, 797, 807, 810, 810, 814, 825, 829, 838, 841, 854, 859, 879, 891, 896, 900, 906, 911, 981, 988, 991, 1009, 1014, 1032, 1043, 1051, 1053, 1059, 1073, 1075, 1076, 1081, 1095, 1098, 1111, 1120, 1290, 1293], "ζ = 1": [105, 177, 255, 257, 263, 305, 310, 349, 351, 353, 376, 376, 393, 401, 407, 446, 478, 512, 523, 529, 545, 549, 560, 580, 587, 594, 596, 601, 603, 613, 631, 632, 638, 661, 664, 667, 672, 676, 687, 691, 693, 696, 715, 721, 724, 729, 737, 767, 775, 779, 784, 786, 793, 799, 805, 812, 817, 820, 832, 833, 841, 851, 853, 860, 864, 879, 887, 888, 898, 900, 978, 1000, 1004, 1007, 1020, 1031, 1044, 1047, 1047, 1047, 1064, 1076, 1077, 1084, 1094, 1108, 1108, 1130, 1292, 1302]}, "(0, 0, ζ)": {"ζ = 0": [0, 0, 0, 215, 245, 264, 275, 286, 369, 394, 405, 423, 471, 478, 481, 483, 484, 512, 515, 539, 540, 558, 559, 564, 565, 570, 573, 576, 582, 592, 603, 615, 638, 660, 666, 679, 680, 692, 698, 703, 714, 725, 725, 735, 744, 747, 759, 765, 771, 778, 783, 789, 798, 804, 811, 811, 820, 822, 826, 828, 835, 847, 864, 867, 867, 893, 893, 893, 904, 905, 951, 989, 994, 1002, 1022, 1024, 1035, 1046, 1051, 1054, 1055, 1059, 1072, 1084, 1086, 1110, 1115, 1116, 1290, 1295], "ζ = 1/4*": [75, 81, 134, 207, 218, 232, 274, 309, 345, 402, 410, 417, 453, 467, 485, 487, 488, 504, 515, 533, 537, 549, 552, 560, 563, 567, 588, 591, 593, 605, 606, 627, 630, 662, 665, 670, 679, 689, 697, 703, 712, 725, 731, 736, 743, 760, 762, 765, 776, 779, 780, 785, 796, 798, 807, 808, 814, 822, 823, 829, 837, 858, 860, 866, 867, 888, 889, 897, 901, 906, 953, 983, 996, 1003, 1017, 1030, 1033, 1041, 1053, 1054, 1059, 1060, 1077, 1085, 1086, 1108, 1115, 1116, 1290, 1295], "ζ = 1/2": [141, 152, 155, 158, 234, 249, 263, 265, 329, 393, 402, 444, 449, 454, 486, 493, 494, 497, 503, 530, 531, 547, 552, 554, 564, 576, 586, 597, 606, 613, 618, 634, 634, 637, 650, 674, 682, 693, 697, 705, 725, 725, 729, 743, 746, 752, 762, 770, 774, 776, 782, 785, 792, 795, 799, 812, 814, 816, 823, 829, 843, 850, 864, 867, 873, 882, 884, 898, 901, 906, 956, 977, 998, 1004, 1015, 1031, 1033, 1040, 1053, 1057, 1059, 1059, 1082, 1086, 1088, 1104, 1115, 1116, 1290, 1296]}}, "density_of_states": {"bin_width_cm-1": 100, "percent_of_modes": [0, 2, 5, 6, 7, 11, 15, 15, 15, 5, 14, 3, 2, 0]}, "mean_frequency_cm-1": 727, "mean_frequency_by_element_cm-1": {"B": 725, "N": 740}, "debye_temperature_of_the_mean_frequency_K": 1395, "widest_gap_cm-1": 160, "branch_groups": [{"branches": 70, "range_cm-1": [0, 922], "kinetic_energy_percent": {"B": 87, "N": 13}}, {"branches": 18, "range_cm-1": [951, 1130], "kinetic_energy_percent": {"B": 87, "N": 13}}, {"branches": 2, "range_cm-1": [1290, 1302], "kinetic_energy_percent": {"B": 64, "N": 36}}], "zero_point_energy_meV_per_atom": 135.3, "vibrational_free_energy_meV_per_atom": {"50 K": 135, "100 K": 135, "200 K": 134, "298 K": 130, "600 K": 95, "1000 K": 4}, "vibrational_entropy_J_per_K_mol_atoms": {"50 K": 0.0, "100 K": 0.4, "200 K": 2.4, "298 K": 5.6, "600 K": 16.2, "1000 K": 27.0}, "isochoric_heat_capacity_J_per_K_mol_atoms": {"50 K": 0.2, "100 K": 1.2, "200 K": 5.6, "298 K": 10.6, "600 K": 19.2, "1000 K": 22.6}, "isochoric_specific_heat_at_298_K_J_per_g_K": 0.941, "mean_on_site_force_constant_N_per_m": {"B": 376, "N": 518}, "rms_displacement_along_one_axis_at_298_K_Å": {"B": 0.06, "N": 0.053}, "rms_displacement_along_one_axis_at_0_K_Å": {"B": 0.051, "N": 0.045}, "rms_displacement_by_axis_at_298_K_Å": {"B": {"a": 0.057, "b": 0.064, "c": 0.057}, "N": {"a": 0.054, "b": 0.051, "c": 0.051}}}, "structure": {"cell": {"a": 8.856, "b": 5.451, "c": 9.544, "beta": 112.26}, "sites": [["B", "4i", 0.033, 0, 0.3386], ["B", "4i", 0.1696, 0, 0.6678], ["B", "4i", 0.2585, 0, 0.3019], ["B", "4i", 0.3317, 0, 0.8357], ["B", "4i", 0.4622, 0, 0.1577], ["B", "8j", 0.0363, 0.2607, 0.6], ["B", "8j", 0.0408, 0.2388, 0.0997], ["B", "8j", 0.1683, 0.3338, 0.0017], ["B", "8j", 0.1699, 0.1677, 0.5054], ["N", "4i", 0.0859, 0, 0.1988], ["N", "4i", 0.4229, 0, 0.3025]], "relaxed_in": "r²SCAN", "starting_structure": "a calculated one from the Materials Project"}, "ground_state": {"method": "r²SCAN", "program": "dft", "energy_above_hull_meV_per_atom": 103, "magnetic_order": "antiferromagnetic", "kind_of_order_is_decided_in_this_method": false}, "notes_on_the_results": {"notes": ["The zone's boundary is listed only where a wave doubles the cell. The softest mode there has 98% of its kinetic energy on B, and moves the atoms mostly along b. B moves furthest.", "The forces are those of its calculated antiferromagnetic order at 0 K.", "The remaining notes are on the crystal's structure and ground state.", "The crystal's relaxation began in space group R-3m with 15 atoms in the primitive cell, and didn't keep that symmetry.", "The magnetic order is undecided, since the lowest states are too close to rank with confidence.", "Against the structure on which the magnetic orders were first compared, the lowest one's relaxation strains the crystal by up to 1.4% and shifts atoms by up to 0.47 Å.", "The ground state's Fermi level lies about 1.6 eV above a gap of about 1.3 eV, with 4 electrons between them for every 60 atoms."]}, "run_times": {"this_property": ["r²SCAN single point, 320 runs (spin-polarised): from 36 s (60 atoms, 120 k-points) to 8.9 min (240 atoms, 30 k-points) on 16 vCPUs (AMD EPYC), summing to 15 h.", "phonopy, phonon spectrum and thermal properties from given force constants (30 atoms): 8 s on 4 vCPUs (AMD EPYC).", "phonopy, phonon density of states from given force constants (30 atoms): 4 s on 4 vCPUs (AMD EPYC).", "phonopy, phonon dispersion from given force constants (30 atoms): 2 s on 4 vCPUs (AMD EPYC).", "Together these used 246 vCPU-hours."]}}